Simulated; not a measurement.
{"formula": "KCdAcBr6", "space_group": "P-31c", "property": "relaxed structure and formation energy", "method": {"name": "r²SCAN+rVV10", "program": "dft", "known_error": "On compounds with a large volume per atom in our tests, it missed measured formation enthalpies by 0.06 eV per atom and volumes by 1.7% on average."}, "notes": ["A learned potential took the relaxation's first steps, and DFT finished it. No distortion of lower symmetry was looked for, except any that an order of spins or orbitals brings, so the crystal may be unstable against one.", "The values with spin–orbit coupling rest on a further run, with no atom moved. All the others leave it out.", "The hull is built from a list of measured and predicted phases of these elements, in the same method. Most of those were relaxed by a learned potential and then loosely by DFT, which in a few left the potential's cell as it was.", "The formation energy is relative to bcc K, hcp Cd, fcc Ac and solid Br₂.", "Our list of phases has no other structure of this formula, so none was compared.", "Actinium has no stable isotope, so this crystal is radioactive.", "The gap of a halide in r²SCAN+rVV10 is typically 25 to 35% too narrow, by our tests."], "structure": {"cell": {"a": 7.495, "c": 13.608}, "sites": [["K", "2b", 0, 0, 0], ["Cd", "2c", "1/3", "2/3", 0.25], ["Ac", "2d", "2/3", "1/3", 0.25], ["Br", "12i", 0.0263, 0.375, 0.1288]], "relaxed_in": "r²SCAN+rVV10", "before_relaxation": {"source": "a calculated one from the Alexandria database", "space_group": "P-31c", "cell": {"a": 7.594, "c": 14.42}, "sites": [["K", "2b", 0, 0, 0], ["Cd", "2c", "1/3", "2/3", 0.25], ["Ac", "2d", "2/3", "1/3", 0.25], ["Br", "12i", 0.0223, 0.3745, 0.1345]]}}, "values": {"formation_energy_eV_per_atom": -1.774, "energy_above_hull_meV_per_atom": 93, "cohesive_energy_eV_per_atom": 3.44, "band_gap_eV": 4.09, "gap_is_direct": false, "least_direct_gap_eV": 4.1, "density_g_per_cm3": 4.3, "volume_Å3_per_atom": 36.78, "magnetic_order": "none", "formation_energy_with_spin_orbit_eV_per_atom": -1.769, "band_gap_with_spin_orbit_eV": 4.0, "least_direct_gap_with_spin_orbit_eV": 4.0, "dimensions_of_bonding": 3, "is_polar": false, "nearest_neighbours_Å": {"Cd–Br": 2.79, "Ac–Br": 3.04, "K–Br": 3.23}, "neighbours": {"K": "6 Br at 3.23 Å [KBr₆ octahedron, angles 87 to 93°]", "Cd": "6 Br at 2.79 Å [CdBr₆ octahedron]", "Ac": "6 Br at 3.04 Å [AcBr₆ octahedron, angles 80 to 95°]", "Br": "1 Cd at 2.79 Å, 1 Ac at 3.04 Å and 1 K at 3.23 Å"}, "lowest_mixture_of_other_formulas": [{"formula": "KCdBr3", "space_group": "Pnma", "share_of_atoms": 0.556, "formation_energy_eV_per_atom": -1.446, "structure_is_by_analogy": true}, {"formula": "AcBr3", "space_group": "P6_3/m", "share_of_atoms": 0.444, "formation_energy_eV_per_atom": -2.394, "structure_is_from": "the Materials Project"}], "energy_above_that_mixture_meV_per_atom": 93}, "notes_on_the_results": {"notes": ["Through its 6 Br, Cd shares edges with 3 Ac. Through its 6 Br, Ac shares edges with 3 Cd. That count leaves out K.", "No moments survive from a start with parallel spins.", "The band gap is indirect, from a point near k = (0.4, −0.2, 0.33) to Γ. The least direct gap lies at Γ. Here k is in the reciprocal axes of the conventional cell."]}, "run_times": {"relaxation_and_ground_state": ["The learned potential PET-MAD, first guess at the structure, which DFT may not use (18 atoms): 11 s on 4 vCPUs (AMD EPYC).", "r²SCAN+rVV10 single point, 2 runs (18 atoms): 21 s (12 k-points) and 2.5 min (18 k-points, spin-polarised) on 4 vCPUs.", "r²SCAN+rVV10 relaxation, 3 runs (18 atoms): from 33 s (75 k-points, 2 steps) to 65 s (18 k-points, 10 steps) on 16 vCPUs, summing to 2.4 min.", "r²SCAN+rVV10 single point with band energies, 2 runs (18 atoms, 18 k-points): 11 s (bands at 29 k-points) and 23 s (bands at 16 k-points) on 16 vCPUs.", "r²SCAN+rVV10+SOC single point with band energies (18 atoms, 12 k-points, bands at 8 k-points): 2.5 min on 16 vCPUs (Intel Xeon).", "Together these used 99 vCPU-minutes."]}}